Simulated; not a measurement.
{"formula": "Ba2FeSnO6", "space_group": "Fm-3m", "property": "plasma frequency and Fermi velocity", "method": {"name": "r²SCAN+U (U = 2.5 eV on Fe)", "program": "The DFT code and BoltzTraP2 26.3.1", "known_error": "In our tests on 28 metals, its plasma frequencies missed the measured ones by 13% in the median and were mostly too high, most of all in the magnets Fe and FeSn, at 1.7 and 2.6 times the measured."}, "notes": ["BoltzTraP2 interpolated the bands from 72 irreducible k-points. The sums over the Fermi surface are at 300 K, without spin–orbit coupling. The plasma frequency is Drude's, unscreened. All electrons are taken to have one mean free path λ, which isn't calculated. Correlations that make electrons heavier are left out.", "These figures depend on the U, and this method can leave a real Mott insulator metallic.", "These are the figures of the magnetic order that is given, and can change much with that order.", "The remaining notes are on the crystal's structure and ground state.", "r²SCAN+U can choose the wrong magnetic order, or give one to a crystal that really has none."], "caution": "The crystal's structure or ground state is in some doubt; see the notes after the results.", "structure": {"cell": {"a": 8.105}, "sites": [["Ba", "8c", 0.25, 0.25, 0.25], ["Fe", "4a", 0, 0, 0], ["Sn", "4b", 0.5, 0.5, 0.5], ["O", "24e", 0.2445, 0, 0]], "relaxed_in": "r²SCAN+U (U = 2.5 eV on Fe)", "starting_structure": "a calculated one from the Alexandria database"}, "values": {"plasma_frequency_eV": 1.77, "rms_fermi_velocity_1e5_m_per_s": 2.66, "resistivity_times_mean_free_path_1e-16_ohm_m2": 49.6, "spin_polarisation_of_current_percent": 100}, "ground_state": {"method": "r²SCAN+U", "program": "dft", "energy_above_hull_meV_per_atom": 57, "magnetic_order": "ferromagnetic"}, "notes_on_the_results": {"notes": ["The mean plasma frequency is 1.77 eV for the majority spin and 0.02 eV for the minority spin, which add in squares. In these sums the two spins have 0.23 and 0.00 states per eV and atom. With one relaxation time, the current's spin polarisation is 100%, in favour of the majority spin.", "The remaining notes are on the crystal's structure and ground state.", "The Fe ions lie on a symmetry axis and, by a rough count from the net moment, may have their d level partly filled. Uniform strains that split it led to no clearly lower state, but no run started from a Jahn–Teller distortion that alternates from ion to ion. So r²SCAN+U could have missed a gap that needs such a distortion, or an order of the orbitals or charges.", "The crystal comes out as a metal with its U, which suits insulators: a U favours moments, and an order of charges or orbitals that would open a gap can be missed."]}, "run_times": {"this_property": ["r²SCAN+U single point with band energies, 3 runs (10 atoms, 1,024 k-points, spin-polarised): from 10 s (bands at 29 k-points) to 21 s (bands at 320 k-points) on 16 vCPUs (AMD EPYC), summing to 44 s.", "BoltzTraP2, band interpolation and Boltzmann transport, 2 runs (10 atoms, 8 bands): 6 s (29 irreducible k-points) and 7 s (72 irreducible k-points) on 4 vCPUs (AMD EPYC).", "Together these used 13 vCPU-minutes."]}}